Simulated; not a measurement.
{"formula": "MnNpSn2S5", "space_group": "Cmc2_1", "property": "magnetic ground state among collinear orders", "method": {"name": "r²SCAN+rVV10", "program": "dft", "known_error": "On compounds of Ce, Yb and the actinides in our tests, it told rightly whether a magnet has a net moment or is an antiferromagnet in 29 of 41, and gave moments to 30 of 43 that have no magnetic order."}, "notes": ["The moments are spins alone, and a site's is that within a sphere whose radius is about 0.4 of its atom's shortest bond.", "The values with spin–orbit coupling rest on a further run, with no atom moved and the spins started along c. All the others leave it out. A small change in an actinide's spin doesn't show that the coupling matters little.", "A partly filled 5f shell has several states in r²SCAN, and a calculation can end in one that is up to 0.1 eV per atom above the lowest, with another gap and another ranking of the magnetic orders.", "The moments on neptunium are the spins alone, without the orbital moment, which opposes the spin and is usually as large or larger. The real moments on neptunium, and their order, may be quite different, or they may vanish.", "r²SCAN puts the filled 5f levels of neptunium too high and the empty ones too low, so the real gap may be much wider than r²SCAN's."], "caution": "Some of these results are doubtful; see the notes after them.", "values": {"magnetic_order": "antiferromagnetic", "kind_of_order_is_decided_in_this_method": true, "net_moment_μB_per_formula_unit": 0.0, "site_moments_μB": {"Mn": [4.06, -4.06], "Np": [2.94, -2.94]}, "with_spin_orbit": {"sizes_of_spin_moments_μB": {"Mn": 4.06, "Np": 2.77}}, "without_it_on_the_same_k_points": {"sizes_of_spin_moments_μB": {"Mn": 4.06, "Np": 2.94}}, "list_of_orders": [{"order": "the ground state's order (spins opposed in half of the Mn–Np pairs at 3.53 Å, none at 6.29 Å and none of the Mn–Mn pairs at 6.50 Å)", "energy_meV_per_magnetic_atom": -2.2}, {"order": "spins opposed in half of the Mn–Np pairs at 3.53 Å, none at 6.29 Å and all of the Mn–Mn pairs at 6.50 Å", "energy_meV_per_magnetic_atom": -1.9}, {"order": "spins opposed in half of the Mn–Np pairs at 3.53 Å, all at 6.29 Å and none of the Mn–Mn pairs at 6.50 Å", "energy_meV_per_magnetic_atom": -0.3}, {"order": "parallel spins", "energy_meV_per_magnetic_atom": 0}, {"order": "spins opposed in all of the Mn–Np pairs at 3.53 Å, none at 6.29 Å and all of the Mn–Mn pairs at 6.50 Å", "energy_meV_per_magnetic_atom": 21}, {"order": "Mn opposed to Np (spins opposed in all of the Mn–Np pairs at 3.53 Å, all at 6.29 Å and none of the Mn–Mn pairs at 6.50 Å)", "energy_meV_per_magnetic_atom": 27}]}, "structure": {"cell": {"a": 3.987, "b": 17.998, "c": 12.304}, "sites": [["Mn", "4a", 0, 0.0582, 0], ["Np", "4a", 0, 0.2851, 0.4366], ["Sn", "4a", 0, 0.3734, 0.7911], ["Sn", "4a", 0, 0.403, 0.1713], ["S", "4a", 0, -0.0021, 0.1698], ["S", "4a", 0, 0.1356, 0.4372], ["S", "4a", 0, 0.1851, 0.0754], ["S", "4a", 0, 0.2263, 0.7889], ["S", "4a", 0, 0.4362, 0.3929]], "relaxed_in": "r²SCAN+rVV10", "starting_structure": "a calculated one from the Alexandria database"}, "ground_state": {"method": "r²SCAN+rVV10", "program": "dft", "energy_above_hull_meV_per_atom": 82}, "notes_on_the_results": {"notes": ["By their coarse meshes of k-points, the list's energies can be several meV off.", "Spins are opposed in half of the Mn–Np pairs at 3.54 Å and in all of the Mn–Mn pairs at 3.99 Å.", "This is the lowest state found from 16 collinear starts. The list's distances and energies, per Mn or Np atom, are from rougher runs with fewer k-points, on the structure relaxed from parallel spins. With the two compared states relaxed and with the full k-points, this state lies 4.0 meV per Mn or Np atom below parallel spins. The list leaves out further states, from −0.2 up.", "In its magnetic order, a distortion shifts atoms by up to 0.01 Å, which is averaged out in the structure that is given."]}}